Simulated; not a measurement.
{"formula": "CoMnGaO4", "space_group": "P4_122", "property": "effective masses", "method": {"name": "r²SCAN+U without spin–orbit coupling or phonons, as the bare bands' conductivity masses, averaged over each edge's carriers at 300 K", "program": "The DFT code and BoltzTraP2 26.3.1", "known_error": "We have no test on magnets, whose masses depend strongly on the functional and the U."}, "notes": ["A carrier's mass is the harmonic mean over directions.", "The distance to the next band is the least at one k-point, among the states within 0.1 eV of the edge.", "A density-of-states mass is that of one band with both spins which would hold as many carriers.", "The moments are held in their order, which a real crystal may have lost at 300 K. Another order, even of nearly the same energy, can halve or double a heavy mass.", "These masses can depend strongly on the U, and with the same U two codes differed by a quarter in one of our tests. Real carriers in such a crystal may hop as small polarons, which are left out.", "The remaining notes are on the crystal's structure and ground state.", "In our tests on oxides, the gap in r²SCAN with a U missed measured ones by 0.5 eV on average, and was about as often too wide as too narrow.", "r²SCAN+U can choose the wrong magnetic order, or give one to a crystal that really has none."], "caution": "Some of these results are doubtful; see the notes after them.", "structure": {"cell": {"a": 5.81, "c": 8.808}, "sites": [["Co", "4c", 0.2483, 0.2483, 0.375], ["Mn", "4a", 0, 0.2523, 0], ["Ga", "4b", 0.5, 0.2508, 0], ["O", "8d", 0.0298, 0.2484, 0.752], ["O", "8d", 0.2502, 0.4804, 0.9841]], "relaxed_in": "r²SCAN+U (U = 2.3 eV on Co and 1.7 eV on Mn)", "starting_structure": "a calculated one from the Open Quantum Materials Database"}, "values": {"electron_mass_mₑ": 1.3, "electron_masses_by_direction_mₑ": {"in the ab plane": 0.94, "along c": 5.1}, "electron_density_of_states_mass_mₑ": 1.4, "effective_density_of_conduction_states_at_300_K_per_cm3": 4.3e+19, "conduction_bottom_at": "A", "distance_to_the_next_conduction_band_of_its_spin_eV": 0.0, "distance_to_the_conduction_bottom_of_the_other_spin_eV": 1.64, "hole_mass_mₑ": 2.8, "hole_masses_by_direction_mₑ": {"in the ab plane": 9.4, "along c": 1.1}, "hole_density_of_states_mass_mₑ": 3.5, "effective_density_of_valence_states_at_300_K_per_cm3": 1.6e+20, "valence_top_at": "Γ", "distance_to_the_next_valence_band_of_its_spin_eV": 0.22, "distance_to_the_valence_top_of_the_other_spin_eV": 1.49}, "ground_state": {"method": "r²SCAN+U", "program": "dft", "energy_above_hull_meV_per_atom": 19, "magnetic_order": "ferrimagnetic"}, "notes_on_the_results": {"notes": ["Two bands of one spin meet at the conduction bottom, to within 5 meV.", "HSE06 puts the valence top at M, so the holes' masses may differ from these.", "The gap of these bands, 0.61 eV, is well under HSE06's, 1.91, but HSE06 can overstate the gaps of such compounds, so either may be the nearer."]}, "run_times": {"this_property": ["r²SCAN+U single point with band energies, 6 runs (28 atoms, 150 k-points, spin-polarised): from 26 s (bands at 1 k-point) to 3.5 min (bands at 320 k-points) on 16 vCPUs (AMD EPYC), summing to 12 min.", "BoltzTraP2, band interpolation and Boltzmann transport (28 atoms, 8 bands, 451 irreducible k-points): 5 s on 4 vCPUs (AMD EPYC).", "Together these used 3.1 vCPU-hours."]}}